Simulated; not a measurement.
{"material": "amorphous SiO₂/largely crystalline HfO₂ with an oxide layer of 50% Ba and 50% Po", "family": "dipole layers between amorphous silica and largely crystalline hafnia", "design": {"dopant": "Ba", "codopant": "Po", "share": 50}, "added_cations_1e14_per_cm2": {"Ba": 3.63, "Po": 3.63}, "method": "Learned potentials made this structure. NEP89 quenched the two films, and PET-MAD relaxed them, and then, with every mass set to 25 u, melted the middle of the stack at 5000 K, held it at 3200 K for 4.5 ps, cooled it to 1400 K in 9 ps and then to 100 K, and relaxed it. r²SCAN at 500 eV (PAW, Γ point, dipole correction) then relaxed it for up to 12 steps, towards 0.12 eV/Å. Atoms tagged 0 stayed where the potentials put them, and those tagged 2 moved as one body. The undoped stacks' and crystalline oxides' values were calculated beforehand in the DFT code, with the same PAW files. A threshold shift is the vacuum step of a blank, which is the same stack with a layer of HfO₂, less this stack's.", "check_against_measurements": "This method missed its check: for six elements, differences between mean shifts were 0.32 V off, where 0.25 was allowed and predicting no change gives 0.44. That supports a large change's direction, and not its size. The other quantities are unchecked. No measured shift was compared for Ba. No measured shift was compared for Po.", "limits": "There is no silicon channel, gate metal or fixed charge, and the layer was put at the interface by hand. The potentials have no explicit long-range electrostatics. PET-MAD's energies favour large dipoles more than r²SCAN's do, so it probably exaggerates differences between layers. The slab's free faces can set its gap. The melt's height is fixed by an assumed volume for each oxide, which the added thickness mostly repeats.", "note": "This is one small glass. Its step scatters from glass to glass by 0.6 to 1.2 V, depending on the layer, so only the mean of many is a prediction. A state's shares are as the DFT code divides it among the atoms, and another division would give other shares.", "zero_of_the_shifts": "The blank only adds HfO₂ to HfO₂, which should shift nothing, yet its vacuum step lies 0.26 ± 0.05 V from that of the stack with no layer, for an unknown cause. So the zero of these shifts is unsure by about that much, and those from the blank were mostly more negative than the measured ones.", "threshold_shift_of_all_cells_V": {"mean": -1.152, "standard_error": 0.073, "cells": 127, "mean_from_the_stack_with_no_layer": -0.888}, "r2SCAN": {"vacuum_step_hafnia_less_silica_eV": -0.899, "slab_gap_eV": 2.897, "highest_filled_state_shares": {"Si": 0.01, "O": 0.89, "Hf": 0.03, "Po": 0.07, "Ba": 0.01}, "lowest_empty_state_shares": {"Si": 0.01, "O": 0.48, "Hf": 0.03, "Po": 0.46, "Ba": 0.01}, "threshold_shift_V": 0.278, "largest_force_left_eV_per_angstrom": 0.056, "dopants": {"Ba": {"effective_coordination_number": 5.1, "oxygen_bond_angstrom": 2.684, "share_of_its_oxygens_on_Si": 0.55, "share_of_its_oxygens_on_Hf": 0.59}, "Po": {"effective_coordination_number": 3.87, "oxygen_bond_angstrom": 2.099, "share_of_its_oxygens_on_Si": 0.35, "share_of_its_oxygens_on_Hf": 0.71}}, "Si_O_Si_bridges": 41, "oxygens_on_one_Si": 15, "O_O_bonds": 0}, "structure_from_the_learned_potentials": {"cell_angstrom": [10.5, 10.5, 30.0], "elements": "Si O O Si Si O O O O Si O O O Si O Si O Si O O O O Si O Si Si Si Si O O Si O O O Si Si Si Si O O O O Si O O O Si O O O O O O O O Si O O O O O O O O O Si O Si O Si O Si O O O Hf O O Hf O Hf Hf Hf O O Hf Hf O Hf O O O Hf O Hf O O O O O Hf Hf O O Hf O Hf O O O O O O Hf Hf O O Hf O O O O O Hf O Hf O O O Hf O Hf O O O Hf Hf O O Hf O O O O O O Po Ba O Ba O O O O Po Ba O O O Ba Po Po O O", "tags": "01111010111010101101110001110011001101001000010100111111110111100010000121221121212121122221121111212221221111211112212212112222221221121211212111111111111111111111", "positions_angstrom": [[6.169, 8.598, 8.596], [0.498, 10.117, 11.881], [9.868, 3.047, 10.023], [10.15, 9.733, 10.541], [7.41, 3.48, 13.054], [3.147, 6.063, 6.836], [0.659, 7.08, 11.218], [7.966, 6.501, 6.093], [5.418, 8.245, 9.988], [1.391, 6.308, 17.345], [8.125, 6.782, 18.695], [3.481, 0.656, 8.256], [7.509, 4.03, 14.534], [1.668, 5.991, 7.526], [9.117, 8.532, 10.835], [1.436, 3.488, 6.227], [3.776, 7.496, 15.018], [1.37, 0.803, 12.568], [7.749, 8.847, 8.787], [4.073, 5.345, 19.854], [4.947, 1.283, 10.296], [2.982, 8.19, 10.654], [9.06, 3.06, 6.573], [9.16, 4.525, 7.217], [2.323, 1.757, 8.444], [10.256, 3.348, 11.573], [4.91, 4.753, 12.024], [1.547, 7.764, 10.077], [2.502, 4.258, 5.214], [5.231, 5.897, 5.436], [8.418, 7.566, 9.633], [8.903, 3.627, 12.396], [0.892, 1.212, 8.965], [1.892, 6.64, 9.006], [4.397, 7.486, 10.945], [5.693, 4.73, 19.67], [6.396, 6.218, 6.58], [3.752, 6.808, 13.608], [6.425, 4.864, 7.517], [9.197, 1.808, 7.606], [7.478, 7.937, 15.852], [5.918, 7.503, 7.436], [6.14, 3.351, 6.94], [2.119, 2.193, 6.891], [5.834, 2.175, 8.01], [2.87, 2.769, 9.604], [3.899, 4.96, 5.864], [4.62, 7.803, 12.55], [10.445, 3.09, 5.633], [4.702, 3.563, 6.191], [2.261, 6.436, 13.091], [2.774, 1.096, 11.746], [0.822, 4.552, 11.745], [1.74, 0.501, 14.106], [4.481, 5.846, 10.885], [3.661, 2.142, 10.878], [4.12, 3.35, 11.83], [9.273, 0.484, 9.971], [7.493, 2.953, 6.058], [7.318, 3.991, 19.569], [7.542, 6.606, 10.503], [0.742, 9.052, 9.518], [7.977, 1.332, 16.015], [9.209, 6.753, 8.424], [0.376, 6.528, 6.606], [5.028, 0.92, 8.675], [10.29, 8.976, 15.41], [9.854, 1.72, 9.089], [5.696, 10.062, 8.175], [9.309, 6.097, 6.976], [1.32, 4.409, 7.587], [0.803, 6.052, 12.445], [7.39, 10.082, 22.968], [7.37, 9.375, 19.629], [2.137, 2.346, 24.734], [5.641, 3.718, 23.258], [3.963, 8.367, 19.076], [2.131, 8.664, 20.98], [3.892, 6.301, 24.361], [2.037, 6.115, 20.873], [2.14, 3.716, 23.261], [5.443, 10.021, 19.473], [9.14, 8.968, 23.261], [3.494, 0.351, 19.64], [5.643, 5.156, 24.785], [7.304, 2.096, 20.602], [0.408, 7.353, 20.663], [7.389, 7.556, 22.777], [0.392, 6.303, 24.361], [0.387, 7.555, 22.777], [9.14, 7.597, 24.734], [5.539, 8.578, 21.134], [2.095, 9.52, 18.933], [5.642, 10.406, 24.784], [2.201, 4.551, 19.472], [3.324, 2.97, 18.993], [8.415, 1.686, 18.808], [9.147, 3.493, 21.119], [2.137, 7.596, 24.736], [0.364, 3.582, 19.256], [2.139, 8.967, 23.262], [7.392, 6.302, 24.36], [3.885, 7.555, 22.778], [7.15, 9.638, 13.88], [0.39, 1.053, 24.359], [0.39, 10.08, 22.971], [0.214, 2.183, 20.7], [6.104, 6.177, 20.413], [8.681, 9.682, 17.456], [0.514, 6.088, 18.791], [0.386, 2.304, 22.774], [1.963, 7.86, 17.331], [9.228, 6.203, 20.88], [9.194, 4.822, 19.362], [7.557, 7.576, 20.588], [9.14, 10.406, 24.784], [3.884, 2.304, 22.775], [7.098, 10.052, 16.033], [0.392, 4.832, 22.971], [2.141, 10.405, 24.785], [2.133, 3.128, 21.169], [5.638, 2.347, 24.73], [5.81, 1.649, 18.95], [3.93, 7.187, 20.726], [2.143, 5.154, 24.786], [3.891, 1.053, 24.359], [9.138, 2.347, 24.73], [3.891, 4.831, 22.971], [5.638, 7.597, 24.732], [9.141, 3.718, 23.259], [5.699, 9.85, 17.418], [7.391, 1.054, 24.357], [3.89, 10.08, 22.971], [9.013, 0.944, 21.027], [5.49, 3.556, 20.986], [5.64, 8.968, 23.26], [4.039, 2.056, 20.613], [7.386, 2.307, 22.774], [5.57, 4.56, 18.041], [9.278, 10.175, 19.446], [9.142, 5.156, 24.784], [9.289, 8.764, 21.13], [7.391, 4.833, 22.969], [5.713, 0.844, 21.152], [2.572, 5.231, 17.542], [10.104, 6.097, 13.464], [7.332, 2.805, 17.368], [10.074, 3.945, 15.045], [4.575, 5.392, 13.49], [3.867, 1.873, 16.905], [5.332, 0.641, 15.05], [2.133, 10.411, 17.029], [6.954, 1.922, 12.831], [0.726, 0.58, 19.568], [9.173, 7.729, 16.973], [5.072, 6.856, 17.08], [0.187, 8.666, 19.05], [0.456, 2.136, 12.411], [6.482, 4.413, 12.071], [7.835, 7.072, 12.95], [1.759, 9.17, 15.415], [5.748, 0.327, 13.129], [8.904, 4.153, 17.378], [0.449, 6.044, 16.108]]}, "structure_after_r2SCAN": {"cell_angstrom": [10.5, 10.5, 30.0], "elements": "Si O O Si Si O O O O Si O O O Si O Si O Si O O O O Si O Si Si Si Si O O Si O O O Si Si Si Si O O O O Si O O O Si O O O O O O O O Si O O O O O O O O O Si O Si O Si O Si O O O Hf O O Hf O Hf Hf Hf O O Hf Hf O Hf O O O Hf O Hf O O O O O Hf Hf O O Hf O Hf O O O O O O Hf Hf O O Hf O O O O O Hf O Hf O O O Hf O Hf O O O Hf Hf O O Hf O O O O O O Po Ba O Ba O O O O Po Ba O O O Ba Po Po O O", "tags": "01111010111010101101110001110011001101001000010100111111110111100010000121221121212121122221121111212221221111211112212212112222221221121211212111111111111111111111", "positions_angstrom": [[6.169, 8.598, 8.596], [0.514, 10.134, 11.859], [9.877, 3.05, 10.014], [10.173, 9.735, 10.524], [7.465, 3.507, 13.047], [3.147, 6.063, 6.836], [0.683, 7.099, 11.225], [7.966, 6.501, 6.093], [5.428, 8.247, 9.989], [1.466, 6.325, 17.317], [8.227, 6.775, 18.679], [3.481, 0.656, 8.256], [7.562, 4.078, 14.52], [1.668, 5.991, 7.526], [9.145, 8.529, 10.811], [1.436, 3.488, 6.227], [3.819, 7.457, 15.021], [1.383, 0.813, 12.561], [7.749, 8.847, 8.787], [4.184, 5.392, 19.762], [4.956, 1.282, 10.288], [3.01, 8.17, 10.664], [9.06, 3.06, 6.573], [9.16, 4.525, 7.217], [2.323, 1.757, 8.444], [10.293, 3.369, 11.558], [4.946, 4.734, 12.016], [1.573, 7.769, 10.08], [2.502, 4.258, 5.214], [5.231, 5.897, 5.436], [8.423, 7.569, 9.63], [8.952, 3.677, 12.383], [0.892, 1.212, 8.965], [1.892, 6.64, 9.006], [4.428, 7.464, 10.951], [5.797, 4.74, 19.642], [6.396, 6.218, 6.58], [3.792, 6.78, 13.607], [6.425, 4.864, 7.517], [9.197, 1.808, 7.606], [7.557, 7.919, 15.842], [5.918, 7.503, 7.436], [6.14, 3.351, 6.94], [2.119, 2.193, 6.891], [5.834, 2.175, 8.01], [2.879, 2.768, 9.6], [3.899, 4.96, 5.864], [4.662, 7.772, 12.551], [10.445, 3.09, 5.633], [4.702, 3.563, 6.191], [2.301, 6.435, 13.078], [2.789, 1.094, 11.741], [0.871, 4.565, 11.71], [1.735, 0.491, 14.092], [4.508, 5.828, 10.879], [3.672, 2.138, 10.874], [4.155, 3.332, 11.83], [9.278, 0.474, 9.955], [7.493, 2.953, 6.058], [7.416, 4.012, 19.573], [7.54, 6.616, 10.501], [0.778, 9.058, 9.513], [7.962, 1.363, 15.981], [9.209, 6.753, 8.424], [0.376, 6.528, 6.606], [5.028, 0.92, 8.675], [10.402, 8.979, 15.454], [9.854, 1.72, 9.089], [5.696, 10.062, 8.175], [9.309, 6.097, 6.976], [1.32, 4.409, 7.587], [0.847, 6.051, 12.433], [7.494, 10.08, 22.938], [7.479, 9.362, 19.591], [2.241, 2.345, 24.704], [5.745, 3.716, 23.229], [4.088, 8.388, 19.051], [2.238, 8.673, 20.93], [3.996, 6.3, 24.332], [2.146, 6.117, 20.838], [2.244, 3.715, 23.231], [5.562, 10.025, 19.45], [9.244, 8.966, 23.231], [3.618, 0.382, 19.555], [5.747, 5.154, 24.755], [7.427, 2.11, 20.582], [0.51, 7.361, 20.634], [7.493, 7.554, 22.747], [0.496, 6.301, 24.332], [0.491, 7.553, 22.747], [9.244, 7.596, 24.704], [5.646, 8.588, 21.104], [2.202, 9.536, 18.906], [5.746, 10.405, 24.754], [2.315, 4.556, 19.431], [3.471, 2.997, 18.965], [8.586, 1.737, 18.795], [9.25, 3.49, 21.092], [2.241, 7.595, 24.706], [0.476, 3.597, 19.238], [2.243, 8.965, 23.233], [7.496, 6.301, 24.331], [3.989, 7.553, 22.748], [7.317, 9.669, 13.819], [0.494, 1.052, 24.329], [0.494, 10.079, 22.941], [0.314, 2.185, 20.673], [6.201, 6.181, 20.41], [8.758, 9.714, 17.422], [0.607, 6.111, 18.766], [0.49, 2.303, 22.745], [2.083, 7.854, 17.313], [9.343, 6.206, 20.857], [9.297, 4.827, 19.335], [7.666, 7.574, 20.565], [9.244, 10.404, 24.755], [3.988, 2.303, 22.745], [7.189, 10.052, 15.998], [0.496, 4.83, 22.942], [2.245, 10.404, 24.755], [2.241, 3.124, 21.126], [5.742, 2.346, 24.7], [6.002, 1.662, 18.901], [4.04, 7.203, 20.695], [2.247, 5.153, 24.756], [3.995, 1.052, 24.33], [9.242, 2.346, 24.7], [3.995, 4.83, 22.941], [5.742, 7.596, 24.703], [9.245, 3.717, 23.229], [5.788, 9.902, 17.375], [7.495, 1.053, 24.328], [3.994, 10.079, 22.941], [9.115, 0.939, 21.002], [5.563, 3.571, 20.945], [5.744, 8.967, 23.23], [4.129, 2.065, 20.595], [7.49, 2.305, 22.744], [5.706, 4.557, 18.007], [9.378, 10.19, 19.407], [9.246, 5.155, 24.755], [9.397, 8.767, 21.094], [7.495, 4.832, 22.939], [5.804, 0.856, 21.104], [2.616, 5.208, 17.473], [10.158, 6.09, 13.46], [7.425, 2.829, 17.387], [10.119, 3.97, 15.048], [4.587, 5.349, 13.487], [4.036, 1.816, 16.893], [5.349, 0.56, 14.935], [2.214, 10.431, 17.002], [7.039, 1.945, 12.833], [0.841, 0.579, 19.562], [9.257, 7.749, 16.962], [5.149, 6.852, 17.08], [0.278, 8.677, 18.996], [0.481, 2.153, 12.395], [6.517, 4.418, 12.062], [7.894, 7.078, 12.972], [1.854, 9.191, 15.409], [5.904, 0.311, 13.07], [8.982, 4.206, 17.363], [0.467, 6.116, 16.109]]}, "run_times": ["melt and quench of 2 cells with the learned potential PET-MAD, 64 runs (164 atoms): 2,503 to 6,316 s each on 4 vCPUs (AMD EPYC, Intel Xeon).", "r²SCAN relaxation, 127 runs (164 atoms): 469 to 2,619 s each on 16 vCPUs (AMD EPYC, Intel Xeon).", "HSE06 single point, 4 runs (164 atoms): 750 to 1,124 s each on 16 vCPUs (AMD EPYC, Intel Xeon)."]}